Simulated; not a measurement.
{"formula": "AgGaSnS4", "space_group": "I-4", "property": "band gap", "method": {"name": "HSE06, without phonons or spin–orbit coupling, but for the values that name the coupling", "program": "dft", "known_error": "In our tests on 80 compounds of Cu or Ag, HSE06 missed the measured gap by 0.35 eV on average, and was usually too narrow."}, "notes": ["The change that spin–orbit coupling makes to the gap is from HSE06 made self-consistent with it."], "structure": {"cell": {"a": 5.702, "c": 10.171}, "sites": [["Ag", "2a", 0, 0, 0], ["Ga", "2c", 0, 0.5, 0.25], ["Sn", "2b", 0, 0, 0.5], ["S", "8g", 0.2381, 0.2434, 0.3591]], "relaxed_in": "r²SCAN+rVV10", "starting_structure": "a calculated one, made by putting other elements into a structure from the Materials Project or the Crystallography Open Database and relaxing it with the learned potential PET-OMat"}, "values": {"band_gap_eV": 2.59, "gap_type": "direct", "valence_top_at": "Γ", "conduction_bottom_at": "Γ", "least_direct_gap_eV": 2.59, "band_gap_with_spin_orbit_eV": 2.58, "least_direct_gap_with_spin_orbit_eV": 2.58}, "ground_state": {"method": "r²SCAN+rVV10", "program": "dft", "energy_above_hull_meV_per_atom": 37, "band_gap_eV": 1.92, "band_gap_with_spin_orbit_eV": 1.9, "magnetic_order": "none"}, "run_times": {"this_property": ["HSE06 single point with band energies, 2 runs (7 atoms, bands at 1 k-point): 12 s (3×3×3 k-mesh) and 23 s (4×4×4 k-mesh) on 16 vCPUs (AMD EPYC).", "HSE06+SOC single point with band energies (7 atoms, 3×3×3 k-mesh, bands at 1 k-point): 71 s on 16 vCPUs (AMD EPYC).", "Together these used 28 vCPU-minutes."]}}